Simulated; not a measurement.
{"material": "amorphous Al₉₅Ta₅ oxide", "family": "amorphous high-κ oxides", "design": {"base": "Al", "second": "Ta", "second_percent": 5, "third": null, "third_percent": 0, "fourth": null, "fourth_percent": 0, "nitrogen": 0}, "nominal_atomic_percent": {"Al": 37.25, "O": 60.78, "Ta": 1.96}, "method": "One cell of this glass, which learned potentials quenched from the melt and DFT then relaxed. One cell's values scatter about the glass's. Springs kept the hot anions from pairing. So fast a quench leaves more disorder than a real glass has, and the composition may really crystallise or unmix. VASP then calculated the cells in r²SCAN+rVV10 at one k-point, without spin. A cell counts as relaxed if no force is over 0.15 eV/Å. A learned potential proposes how the ions follow a strain or a field, and directions in which it slides are pinned. That can leave one cell's modulus a fifth too high. The moduli are Voigt's averages, an upper bound. Neighbours are counted within 1.32 times the cation's usual distance to its three nearest anions, and their means are over the cations. The mean bond length averages each kind of bond's median. The formation energy is from the elements' crystals and molecules, whose runs had their own cutoff and k-meshes, with no correction. The electrons' responses are plain r²SCAN's. The spectrum is of independent electrons on a finer mesh, with the empty bands raised by HSE06's shift. Tauc's line is fitted where α is 30,000 to 200,000 per cm, and no gap is given where it ends well below the cells' lowest transitions. The index is at 633 nm, from ε∞ in a finite field, with that spectrum's dispersion.", "check_against_measurements": {"summary": "Against measurements on dense films and bulk glasses of oxides and oxynitrides, this method's mean error, and its root-mean-square error in a change, were: density 1% low and 5% (45 cases); Young's modulus 18% low and 21% (29 cases); index 1% high and 3% (34 cases); dielectric constant κ 3% low and 37% (76 cases); Tauc gap 13% low and 23% (31 cases, and 1 with no value). Over amorphous materials of all sorts, they were 1% high and 2% for 50 bond lengths, and 1% high and 13% for 53 coordination numbers. No formation energy or thermal conductivity was compared.", "properties": {"density": {"bar": "met", "least_change_taken_as_resolved": "12%"}, "Young's modulus": {"bar": "missed, with an error in a change of 21% (23% among films), against a bar of 11% and 64% for predicting no change", "least_change_taken_as_resolved": "26%"}, "refractive index": {"bar": "missed, with an error in a change of 4.1% among films, against a bar of 3.5% and 19% for predicting no change", "least_change_taken_as_resolved": "7%"}, "dielectric constant κ": {"bar": "missed, with an error in a change of 37% (45% among films), against a bar of 15% and 90% for predicting no change", "least_change_taken_as_resolved": "57%"}, "Tauc gap": {"bar": "missed, with an error in a change of 23%, against a bar of 9% and 39% for predicting no change", "least_change_taken_as_resolved": "26%"}, "mean bond length": {"bar": "missed, with an error in a change of 2.7% among films, against a bar of 2% and 22% for predicting no change", "least_change_taken_as_resolved": "4%"}, "mean coordination number": {"bar": "missed, with an error in a change of 13% (15% among films), against a bar of 10% and 69% for predicting no change", "least_change_taken_as_resolved": "17%"}}}, "atoms_in_the_cell": {"Al": 38, "O": 62, "Ta": 2}, "density_g_per_cm3": 3.574, "youngs_modulus_gpa": 144.715, "mean_coordination": 4.475, "mean_bond_length_angstrom": 1.816, "formation_energy_ev_per_atom": -3.209, "static_dielectric_constant": 9.775, "refractive_index": 1.716, "tauc_gap_ev": 5.367, "bulk_modulus_gpa": 121.941, "shear_modulus_gpa": 55.565, "electronic_dielectric_constant": 2.893, "hse06_gap_between_levels_at_gamma_ev": 4.762, "failures": [], "structure_from_the_learned_potential": {"cubic_cell_side_angstrom": 10.342, "positions_angstrom": {"Al": [[6.342, 8.542, 1.816], [6.697, 6.618, 4.23], [1.008, 2.91, 5.032], [2.316, 4.418, 7.501], [6.098, 5.281, 0.941], [0.968, 5.987, 4.926], [8.823, 9.51, 8.41], [9.986, 8.183, 4.151], [1.985, 8.956, 5.941], [1.366, 8.832, 1.524], [8.628, 3.934, 1.041], [1.438, 4.781, 0.236], [7.434, 1.747, 9.306], [3.647, 6.75, 0.952], [7.239, 0.485, 3.652], [1.928, 10.095, 8.972], [1.845, 0.384, 3.513], [5.003, 4.773, 8.286], [8.854, 10.112, 1.003], [3.825, 2.275, 5.253], [10.138, 1.925, 7.747], [4.64, 10.115, 4.604], [10.072, 4.97, 7.565], [5.959, 2.523, 1.483], [9.024, 4.811, 4.222], [6.361, 3.435, 3.961], [4.712, 0.608, 7.864], [2.205, 7.41, 8.897], [3.466, 7.43, 3.774], [7.681, 3.272, 6.656], [7.419, 5.889, 7.312], [9.738, 2.009, 2.898], [7.378, 8.784, 6.003], [0.681, 2.092, 0.207], [3.711, 2.484, 9.794], [9.792, 0.396, 5.504], [4.046, 5.269, 5.2], [4.167, 0.029, 1.491]], "O": [[1.086, 5.539, 6.622], [7.874, 5.487, 0.713], [0.666, 1.009, 9.14], [9.691, 6.465, 3.996], [9.818, 8.628, 1.057], [4.742, 3.694, 4.737], [4.951, 6.553, 4.301], [2.796, 5.315, 1.148], [5.162, 9.316, 0.4], [8.831, 5.86, 8.513], [7.318, 8.903, 7.77], [10.101, 2.147, 5.958], [8.783, 4.704, 6.287], [3.453, 8.797, 4.947], [2.808, 7.797, 2.156], [6.452, 4.357, 7.294], [5.306, 4.356, 10.019], [6.07, 6.467, 8.441], [2.634, 5.951, 4.354], [5.867, 1.579, 8.671], [0.386, 4.361, 4.401], [0.177, 6.142, 0.614], [7.258, 7.729, 3.087], [1.035, 1.987, 3.502], [3.483, 1.07, 3.962], [0.98, 7.751, 5.26], [4.472, 0.925, 6.167], [1.752, 5.669, 8.96], [5.934, 4.096, 2.233], [10.191, 3.651, 0.319], [3.873, 7.268, 9.557], [0.653, 3.503, 8.02], [1.817, 8.732, 10.119], [3.655, 3.496, 8.345], [9.551, 0.226, 7.257], [8.455, 2.531, 8.098], [3.843, 5.44, 6.936], [7.27, 4.982, 4.188], [9.808, 8.159, 8.857], [3.306, 0.839, 8.95], [2.082, 8.806, 7.685], [0.681, 9.267, 3.147], [8.962, 9.095, 5.255], [7.205, 2.492, 5.235], [4.97, 9.515, 2.866], [1.258, 0.097, 5.327], [4.579, 1.677, 0.856], [8.323, 0.257, 9.719], [2.472, 3.176, 5.911], [6.423, 9.889, 4.979], [7.451, 10.068, 2.028], [6.236, 1.81, 3.074], [7.469, 2.629, 0.507], [8.898, 3.553, 2.766], [8.937, 0.887, 3.95], [4.859, 9.204, 7.899], [2.39, 0.049, 1.747], [7.161, 7.035, 5.917], [5.373, 6.843, 1.335], [2.178, 2.96, 0.207], [9.961, 1.175, 1.352], [7.353, 8.08, 0.091]], "Ta": [[5.673, 8.19, 9.191], [9.102, 7.049, 10.242]]}}, "structure_relaxed_by_dft": {"cubic_cell_side_angstrom": 10.339, "positions_angstrom": {"Al": [[6.335, 8.54, 1.804], [6.699, 6.617, 4.23], [1.01, 2.913, 5.028], [2.317, 4.415, 7.501], [6.084, 5.285, 0.943], [0.969, 5.988, 4.927], [8.824, 9.502, 8.405], [9.991, 8.186, 4.153], [1.988, 8.958, 5.94], [1.368, 8.832, 1.525], [8.62, 3.931, 1.036], [1.429, 4.777, 0.245], [7.445, 1.743, 9.307], [3.638, 6.754, 0.943], [7.234, 0.474, 3.642], [1.931, 10.089, 8.977], [1.841, 0.393, 3.505], [5.005, 4.765, 8.286], [8.854, 10.11, 1.001], [3.828, 2.276, 5.245], [10.142, 1.925, 7.745], [4.638, 10.111, 4.598], [10.079, 4.973, 7.581], [5.95, 2.533, 1.48], [9.024, 4.815, 4.209], [6.365, 3.436, 3.965], [4.712, 0.608, 7.859], [2.195, 7.405, 8.884], [3.471, 7.42, 3.774], [7.686, 3.273, 6.666], [7.426, 5.882, 7.31], [9.727, 2.003, 2.897], [7.376, 8.781, 6.0], [0.674, 2.092, 0.208], [3.691, 2.491, 9.801], [9.789, 0.399, 5.504], [4.047, 5.264, 5.201], [4.165, 0.035, 1.487]], "O": [[1.088, 5.535, 6.62], [7.861, 5.482, 0.718], [0.671, 1.01, 9.138], [9.692, 6.471, 3.984], [9.822, 8.63, 1.051], [4.748, 3.694, 4.737], [4.954, 6.548, 4.305], [2.79, 5.321, 1.148], [5.157, 9.319, 0.391], [8.832, 5.857, 8.527], [7.309, 8.901, 7.771], [10.107, 2.146, 5.956], [8.777, 4.715, 6.308], [3.456, 8.789, 4.946], [2.81, 7.798, 2.158], [6.451, 4.353, 7.295], [5.306, 4.351, 10.02], [6.077, 6.459, 8.44], [2.636, 5.947, 4.356], [5.894, 1.555, 8.646], [0.381, 4.364, 4.407], [0.173, 6.135, 0.643], [7.252, 7.723, 3.074], [1.025, 1.99, 3.5], [3.48, 1.068, 3.957], [0.981, 7.75, 5.265], [4.466, 0.922, 6.161], [1.736, 5.666, 8.961], [5.94, 4.104, 2.239], [10.178, 3.651, 0.31], [3.868, 7.256, 9.54], [0.665, 3.497, 8.015], [1.817, 8.719, 10.118], [3.652, 3.494, 8.349], [9.544, 0.229, 7.257], [8.466, 2.538, 8.107], [3.85, 5.44, 6.94], [7.274, 4.983, 4.194], [9.798, 8.145, 8.851], [3.308, 0.844, 8.948], [2.077, 8.808, 7.685], [0.681, 9.268, 3.142], [8.962, 9.092, 5.259], [7.216, 2.503, 5.237], [4.972, 9.519, 2.857], [1.26, 0.097, 5.317], [4.575, 1.681, 0.851], [8.33, 0.251, 9.715], [2.477, 3.18, 5.904], [6.418, 9.882, 4.975], [7.449, 10.062, 2.018], [6.24, 1.812, 3.069], [7.467, 2.622, 0.512], [8.896, 3.552, 2.762], [8.93, 0.879, 3.951], [4.838, 9.2, 7.895], [2.388, 0.056, 1.738], [7.166, 7.033, 5.918], [5.364, 6.851, 1.326], [2.168, 2.963, 0.222], [9.951, 1.174, 1.35], [7.348, 8.077, 0.103]], "Ta": [[5.671, 8.186, 9.179], [9.095, 7.041, 10.255]]}}, "run_times": ["melt and quench on the learned potential PET-MAD-S 1.6 (with VASP's single points, to correct its pressure), 6 runs (102 atoms): 7,473 to 7,563 s each on 4 vCPUs (AMD EPYC).", "r²SCAN+rVV10 relaxation in VASP, 6 runs (102 atoms): 227 to 491 s each on 16 vCPUs (AMD EPYC).", "r²SCAN response to a field in VASP, 4 runs (102 atoms): 699 to 1,402 s each on 16 vCPUs (AMD EPYC).", "r²SCAN+rVV10 force constants in VASP, 4 runs (102 atoms): 402 to 657 s each on 16 vCPUs (AMD EPYC).", "r²SCAN+rVV10 elastic constants in VASP, 6 runs (102 atoms): 516 to 1,058 s each on 16 vCPUs (AMD EPYC, Intel Xeon).", "HSE06 levels in VASP, 4 runs (102 atoms): 90 to 175 s each on 16 vCPUs (AMD EPYC).", "r²SCAN optical spectrum in VASP, 4 runs (102 atoms): 460 to 965 s each on 16 vCPUs (AMD EPYC, Intel Xeon)."]}